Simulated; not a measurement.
{"formula": "NbW2MoS8", "space_group": "Pmm2", "property": "relaxed structure and formation energy", "method": {"name": "r²SCAN+rVV10", "program": "our DFT code", "known_error": "On layered crystals in our tests, it missed measured formation enthalpies by 0.08 eV per atom and volumes by 1.9% on average. Its competing phases and elements may have used any of our builds. Put on one zero, their energies agreed within 0.13 meV per atom in nine of ten, but about one magnetic run in fifty ended in another state."}, "notes": ["A learned potential took the relaxation's first steps, and DFT finished it. No distortion of lower symmetry was looked for, except any that an order of spins or orbitals brings, so the crystal may be unstable against one.", "The values with spin–orbit coupling rest on a further run, with no atom moved. All the others leave it out. In our tests on six compounds, our DFT code and VASP differed by 0.01 eV per atom on average in the coupling's effect on the formation energy.", "The hull is built from a list of measured and predicted phases of these elements, in the same method. Most of those were relaxed by a learned potential and then loosely by DFT, which in a few left the potential's cell as it was.", "In our tests the cohesive energies of 22 transition metals missed by 0.4 eV per atom on average, and a compound carries its elements' errors in proportion.", "The states at the Fermi level are averaged over about 0.1 eV.", "A label such as W1 counts that element's sites, in the structure's order.", "The formation energy is relative to bcc Nb, bcc W, bcc Mo and orthorhombic S₈.", "Our list of phases has no other structure of this formula, so none was compared."], "structure": {"cell": {"a": 3.216, "b": 12.308, "c": 5.577}, "sites": [["Nb", "1a", 0, 0, 0], ["W", "1c", 0.5, 0, 0.4903], ["W", "1d", 0.5, 0.5, 0.1624], ["Mo", "1b", 0, 0.5, 0.6599], ["S", "2g", 0, 0.1253, 0.6564], ["S", "2g", 0, 0.3749, 0.9952], ["S", "2h", 0.5, 0.1286, 0.1663], ["S", "2h", 0.5, 0.3746, 0.4935]], "relaxed_in": "r²SCAN+rVV10", "before_relaxation": {"source": "a calculated one, made by putting other elements into a structure from the Materials Project or the Crystallography Open Database and relaxing it with the learned potential PET-OMat", "space_group": "Pmm2", "cell": {"a": 3.221, "b": 13.585, "c": 5.604}, "sites": [["Nb", "1a", 0, 0, 0], ["W", "1c", 0.5, 0, 0.4939], ["W", "1d", 0.5, 0.5, 0.1643], ["Mo", "1b", 0, 0.5, 0.6626], ["S", "2g", 0, 0.1147, 0.6583], ["S", "2g", 0, 0.3858, 0.9967], ["S", "2h", 0.5, 0.1177, 0.171], ["S", "2h", 0.5, 0.3859, 0.4963]]}}, "values": {"formation_energy_eV_per_atom": -1.002, "energy_above_hull_meV_per_atom": 10, "cohesive_energy_eV_per_atom": 5.52, "band_gap_eV": 0.0, "states_at_fermi_level_per_eV_per_atom": 0.21, "unenhanced_sommerfeld_coefficient_mJ_per_K2_per_mol_of_atoms": 0.5, "density_g_per_cm3": 6.12, "volume_Å3_per_atom": 18.4, "magnetic_order": "none", "formation_energy_with_spin_orbit_eV_per_atom": -0.991, "band_gap_with_spin_orbit_eV": 0.0, "states_at_fermi_level_with_spin_orbit_per_eV_per_atom": 0.22, "dimensions_of_bonding": 2, "is_polar": true, "nearest_neighbours_Å": {"W–S": 2.4, "Mo–S": 2.41, "Nb–S": 2.44}, "neighbours": {"Nb": "6 S (4 at 2.44 and 2 at 2.46 Å), 4 W (2 at 3.17 and 2 at 3.27 Å) and 2 Nb at 3.22 Å [NbS₆ trigonal prism]", "W1": "6 S (2 at 2.40 and 4 at 2.41 Å), 4 Nb (2 at 3.17 and 2 at 3.27 Å) and 2 W at 3.22 Å [WS₆ trigonal prism]", "W2": "6 S at 2.41 Å, 4 Mo (2 at 3.21 and 2 at 3.23 Å) and 2 W at 3.22 Å [WS₆ trigonal prism]", "Mo": "6 S (4 at 2.41 and 2 at 2.42 Å), 4 W (2 at 3.21 and 2 at 3.23 Å) and 2 Mo at 3.22 Å [MoS₆ trigonal prism]", "S1": "2 W at 2.41 Å and 1 Nb at 2.46 Å", "S2": "2 W at 2.41 Å and 1 Mo at 2.42 Å", "S3": "1 W at 2.40 Å and 2 Nb at 2.44 Å", "S4": "1 W at 2.41 Å and 2 Mo at 2.41 Å"}, "lowest_mixture_of_other_formulas": [{"formula": "WS2", "space_group": "P6_3/mmc", "share_of_atoms": 0.5, "formation_energy_eV_per_atom": -0.916, "structure_is_from": "the Materials Project"}, {"formula": "MoS2", "space_group": "P6_3/mmc", "share_of_atoms": 0.25, "formation_energy_eV_per_atom": -0.991, "structure_is_from": "the Materials Project"}, {"formula": "NbS2", "space_group": "P6_3/mmc", "share_of_atoms": 0.25, "formation_energy_eV_per_atom": -1.225, "structure_is_from": "the Materials Project"}], "energy_above_that_mixture_meV_per_atom": 10}, "notes_on_the_results": {"notes": ["Through its 6 S, Nb shares edges with 2 Nb and 4 W. Through its 6 S, W1 shares edges with 4 Nb and 2 W. Through its 6 S, W2 shares edges with 2 W and 4 Mo. Through its 6 S, Mo shares edges with 4 W and 2 Mo.", "The strongest bonds, judged by their lengths, form layers, and the shortest contact between those is S–S at 3.54 Å.", "No lower state came from starting with parallel or opposed spins. The relaxation ended with a net 0.05 μB in its cell of 12 atoms, which counts as only a trace, so the final run had no spin.", "Its Fermi level lies about 0.9 eV below a gap of about 0.3 eV, with 1 hole between them for every 12 atoms."]}, "run_times": {"relaxation_and_ground_state": ["Our DFT code, r²SCAN+rVV10 single point, 4 runs (12 atoms): from 14 s (160 k-points, light settings) to 22 s (40 k-points, spin-polarised) on 4 vCPUs (AMD EPYC), summing to 64 s.", "Our DFT code, r²SCAN+rVV10 single point, 8 runs (spin-polarised, light settings): from 10 s (12 atoms, 160 k-points) to 21 s (24 atoms, 96 k-points) on 16 vCPUs (AMD EPYC), summing to 2.3 min.", "Our DFT code, r²SCAN+rVV10 relaxation, 3 runs (12 atoms): from 20 s (396 k-points, 5 steps) to 64 s (160 k-points, spin-polarised, 8 steps) on 16 vCPUs (AMD EPYC), summing to 2.3 min.", "Our DFT code, r²SCAN+rVV10 single point with band energies (12 atoms, 216 k-points, bands at 202 k-points): 18 s on 16 vCPUs (AMD EPYC).", "Our DFT code, r²SCAN+rVV10 single point with density of states (12 atoms, 108 k-points, 864-point k-mesh for the density of states): 17 s on 16 vCPUs (AMD EPYC).", "Our DFT code, r²SCAN+rVV10+SOC single point with density of states (12 atoms, 108 k-points, 864-point k-mesh for the density of states): 44 s on 16 vCPUs (AMD EPYC).", "Together these used 98 vCPU-minutes."]}}